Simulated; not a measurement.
{"formula": "ScMgPd4Ga2", "space_group": "P4/mmm", "property": "optical response and colour of a metal", "method": {"name": "r²SCAN", "program": "dft", "known_error": "In our tests on 21 metals, its reflectance near 633 nm missed the measured one by 4 percentage points in the median, but by 19 to 28 in copper, TiN and AuAl₂, and in an earlier test by 38 in VN."}, "notes": ["The spectrum is that of independent particles, without local fields or spin–orbit coupling. The free electrons' damping isn't calculated, but taken as 0.1 eV. The transitions between bands are smeared by 0.1 eV, and their lifetimes, which would smooth peaks and dips, are left out.", "A reflectance is a flat surface's at normal incidence, and the colour is that of its mirror reflection in daylight. They and ε are means over polarisations. The film is free-standing and has that mean ε, and the sunlight is AM1.5G. The sphere is far smaller than the wavelength, and a value for a range is a mean over photon energy. The dip is the lowest clear local minimum from 390 to 750 nm, and its place is only rough.", "The lowest plasmon is taken as the first energy at which ε₁ rises through zero with an ε₂ under 2, or under 5 if that zero is sharp. The strongest peak of energy loss can lie far higher. Over 8 eV ε₁ often grazes zero, so the plasmon can be many eV wide, and another zero could have counted. Its energy hasn't been tested against measurement."], "structure": {"cell": {"a": 4.473, "c": 6.166}, "sites": [["Sc", "1a", 0, 0, 0], ["Mg", "1d", 0.5, 0.5, 0.5], ["Pd", "4i", 0, 0.5, 0.2547], ["Ga", "1b", 0, 0, 0.5], ["Ga", "1c", 0.5, 0.5, 0]], "relaxed_in": "r²SCAN", "starting_structure": "a calculated one from the Open Quantum Materials Database"}, "values": {"unscreened_plasma_energy_of_free_electrons_eV": 6.22, "least_unscreened_plasma_energy_over_polarisations_eV": 5.53, "polarisation_of_plasmon_and_onset": "across c", "lowest_plasmon_eV": 12.89, "interband_onset_eV": null, "reflectance_percent": {"450 nm": 38, "550 nm": 42, "633 nm": 45, "650 nm": 46}, "permittivity_at_633_nm": {"ε1": -1.1, "ε2": 11}, "dip_in_reflectance": {"wavelength_nm": 440, "reflectance_percent": 38}, "interband_ε2": {"0.5 eV": 45, "0.75 eV": 15, "1 eV": 8.0, "1.25 eV": 5.7, "1.5 eV": 6.2, "2 eV": 10, "3 eV": 11, "5 eV": 7.2}, "plasmonic_quality_−ε1/ε2_at_633_nm": 0.11, "colour_CIELAB": {"L*": 71, "a*": 1, "b*": 4, "C*": 4}, "sunlight_absorbed_by_an_opaque_piece_percent": 38, "daylight_through_a_10_nm_film_percent": 40, "width_of_hyperbolic_range_eV": 0.0, "absorption_of_a_small_sphere_in_water_um2_per_um3": {"400 to 700 nm": 21, "700 to 1350 nm": 8.9}, "mean_interband_ε2_from_800_to_2500_nm": 12}, "ground_state": {"method": "r²SCAN", "program": "dft", "energy_above_hull_meV_per_atom": 11, "magnetic_order": "none"}, "notes_on_the_results": {"notes": ["The free electrons' plasma energy is 6.22 eV (6.5 across c and 5.5 along c). The plasmon is given for light polarised across c, where the crystal conducts best. That polarisation's ε₁ first rises through zero at 2.07 eV, but with an ε₂ of 8.0 that is too damped to count as a plasmon. The lowest zero that is sharp, or has little loss, is the plasmon at 12.89 eV.", "Up to 8 eV, the mean ε₂ of the transitions between bands has a local peak of 14 at 3.2 eV. For light polarised across c, the ε₂ of the transitions between bands is already over 1 at 0.3 eV, the lowest energy that is looked at, so no onset is given. A clear window, in which it stays under 1 just above the plasmon, is looked for only where the plasmon lies under 5 eV.", "At 633 nm, by axis, ε is −0.97 + 7.6i across c and −1.4 + 17i along c. Depending on the polarisation, it reflects 41% across c and 53% along c, a contrast of 12 points.", "Between 0.5 and 5 eV, a small sphere of it in water absorbs with its most prominent peak at 1.71 eV, where its cross-section for each volume is 25 μm² per μm³ and ε is −4.4 + 5.7i for the polarisation that absorbs most. By 5 eV that cross-section has risen further, to 62. The sphere's plasmon needs ε₁ near −3.5 and a small ε₂.", "From 4.47 eV to 5.71 eV, ε₁ is negative for one polarisation and positive for another, and that is the widest of several such stretches. But to count as hyperbolic it has to be larger in size than ε₂ in both, and no such range is 0.05 eV wide. Within that stretch it comes nearest at 5.06 eV, where ε is −1.2 + 7.2i across c and 1.2 + 6.7i along c."]}, "run_times": {"this_property": ["r²SCAN single point with independent-particle optics (8 atoms, 490 k-points, 245-point k-mesh for the optics, 125 bands, k·p interpolation between the k-points): 69 s on 4 vCPUs (AMD EPYC)."]}}